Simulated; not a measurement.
{"formula": "Ba5RhI5", "space_group": "C2/m", "property": "plasma frequency and Fermi velocity", "method": {"name": "r²SCAN+rVV10", "program": "The DFT code and BoltzTraP2 26.3.1", "known_error": "In our tests on 28 metals, its plasma frequencies missed the measured ones by 13% in the median and were mostly too high, most of all in the magnets Fe and FeSn, at 1.7 and 2.6 times the measured."}, "notes": ["BoltzTraP2 interpolated the bands from 2480 irreducible k-points. The sums over the Fermi surface are at 300 K, without spin–orbit coupling. The plasma frequency is Drude's, unscreened. All electrons are taken to have one mean free path λ, which isn't calculated. Correlations that make electrons heavier are left out."], "values": {"plasma_frequency_eV": 0.44, "rms_fermi_velocity_1e5_m_per_s": 1.25, "resistivity_times_mean_free_path_1e-16_ohm_m2": 344, "lowest_plasma_frequency_eV": 0.38, "highest_plasma_frequency_eV": 0.5, "resistivity_times_mean_free_path_along_best_axis_1e-16_ohm_m2": 261, "resistivity_times_mean_free_path_along_worst_axis_1e-16_ohm_m2": 487}, "structure": {"cell": {"a": 15.579, "b": 7.034, "c": 9.604, "beta": 109.69}, "sites": [["Ba", "2a", 0, 0, 0], ["Ba", "4i", 0.3576, 0, 0.7101], ["Ba", "4i", 0.3604, 0, 0.1374], ["Rh", "2b", 0, 0.5, 0], ["I", "2d", 0, 0.5, 0.5], ["I", "4i", 0.1644, 0, 0.8182], ["I", "4i", 0.1903, 0, 0.334]], "relaxed_in": "r²SCAN+rVV10", "starting_structure": "a calculated one from the Alexandria database"}, "ground_state": {"method": "r²SCAN+rVV10", "program": "dft", "energy_above_hull_meV_per_atom": 19, "magnetic_order": "none"}, "notes_on_the_results": {"notes": ["The plasma frequency is 0.50 eV at 8° from c, 0.43 at 8° from the normal to the bc plane and 0.38 along b, with a root mean square of 0.44. On their own k-mesh, these sums have 0.21 states per eV and atom at the Fermi level.", "The resistivity times λ is 261 × 10⁻¹⁶ Ω m² at 11° from c, 352 at 11° from the normal to the bc plane and 487 along b, with a harmonic mean of 344."]}, "run_times": {"this_property": ["r²SCAN+rVV10 single point with band energies, 9 runs (11 atoms, 108 k-points): from 24 s (bands at 53 k-points) to 3.7 min (bands at 2,480 k-points) on 16 vCPUs (Intel Xeon), summing to 12 min.", "BoltzTraP2, band interpolation and Boltzmann transport, 5 runs (11 atoms, 4 bands): from 2 s (53 irreducible k-points) to 29 s (2,480 irreducible k-points) on 4 vCPUs (AMD EPYC), summing to 39 s.", "Together these used 3.3 vCPU-hours."]}}